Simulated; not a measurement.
{"formula": "V5Cr4Fe", "space_group": "P4/mmm", "property": "Bader charges", "method": {"name": "r²SCAN, with Bader's analysis of the density", "program": "our DFT code", "known_error": "In our tests on over 100 crystals, our DFT code's and VASP's mean charges of an element differed by 0.01 e in the median, and by about 0.3 e at most, in perchlorates, where our DFT code's match a calculation with all the electrons."}, "notes": ["Sites are numbered by element in the order of the structure's list, and are given only where an element's atoms differ by 0.05 e or more.", "A Bader charge is not an oxidation state: in a salt it's usually smaller, and in an alloy it also counts how the atoms share the space.", "Our own script averages the atoms' charges, and gives any maximum of the density on a bond between two like atoms of a non-metal or metalloid to those atoms.", "Electrons between the atoms, as in an electride, count as an atom's unless the density has a maximum there.", "The remaining notes are on the crystal's structure and ground state.", "r²SCAN puts the magnetic metals Cr, Fe and Co too low in energy beside many of their compounds, so one that has been made can seem unstable, most of all where that element is among its competing phases.", "r²SCAN can give a metal moments that are too large, or that the real one lacks, and can choose the wrong order."], "values": {"mean_charges_e": {"V": 0.52, "Cr": -0.43, "Fe": -0.87}, "charges_of_unlike_sites_e": {"V1": 0.45, "V2": 0.47, "V3": 0.6}, "mean_basin_volumes_Å3": {"V": 11.3, "Cr": 13.9, "Fe": 14.8}}, "structure": {"cell": {"a": 2.947, "c": 14.618}, "sites": [["V", "1a", 0, 0, 0], ["V", "2g", 0, 0, 0.2003], ["V", "2g", 0, 0, 0.4005], ["Cr", "2h", 0.5, 0.5, 0.1007], ["Cr", "2h", 0.5, 0.5, 0.3024], ["Fe", "1d", 0.5, 0.5, 0.5]], "relaxed_in": "r²SCAN", "starting_structure": "a calculated one from the Open Quantum Materials Database"}, "ground_state": {"method": "r²SCAN", "program": "our DFT code", "energy_above_hull_meV_per_atom": 14, "magnetic_order": "ferrimagnetic"}, "run_times": {"this_property": ["Our DFT code, r²SCAN single point with Bader charges (10 atoms, 676 k-points, spin-polarised): 1.8 min on 4 vCPUs (AMD EPYC)."]}}